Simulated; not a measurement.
{"property": "capture of carriers at a defect's level", "host": "4H-SiC", "formula": "SiC", "space_group": "P6_3mc", "defect": "Ge on a site of Si next to Sc on a site of Si", "symbol": "Ge_Si–Sc_Si", "level": "(0/-1)", "lies_on": "the hexagonal site of Si and the quasi-cubic site of Si", "series": ["Capture at the levels of Ge_Si–Sc_Si in 4H-SiC", "Capture at the (0/-1) level of Ge_Si in 4H-SiC, alone and with a neighbouring defect", "Capture at the (0/-1) level of Sc_Si in 4H-SiC, alone and with a neighbouring defect"], "method": "Every value is calculated by DFT, and not measured, in our plane-wave PAW DFT code. Each is under its method's name: the screened hybrid HSE06; DD-r²SCAN, which is r²SCAN with a share of 1/ε∞ = 0.151 of unscreened exact exchange; the middle-range hybrid HISS; or plain r²SCAN, whose gap is too narrow. The cell has 160 sites, on r²SCAN's lattice, with a shifted 2×2×2 k-mesh and smooth cutoffs centred on 390 eV (HSE06, DD-r²SCAN, HISS and r²SCAN). Each charge's start came from a search of many sites, shapes and spins in r²SCAN and HSE06, on an earlier build. HSE06 relaxed those starts. To find two states that a downhill path joins, one charge's structure is then given the other charge and relaxed. Each method relaxed both states at those spins, and followed each along the line through the minima, with closed shells kept unpolarised. Lower electronic states were searched for at both minima's structures, and not at the other points. The points take a looser SCF tolerance than the default, which moved a test's energy by under 0.2 meV. Where the carrier leaves its orbital on the defect, the difference of the two curves is extended as a straight line. Levels have Kumagai and Oba's correction (Phys. Rev. B 89, 195205), and count from that method's own band edges. The ions beyond the cell are added, as a second vibration that a point charge displaces, to the relaxation energies, Huang–Rhys factors, light, barriers and cross-sections. Cross-sections follow Alkauskas, Yan and Van de Walle (Phys. Rev. B 90, 075202), on each method's anharmonic curves. All take HSE06's electron–phonon coupling with the bands within 26 meV of the edge, uncorrected for the cell's charge, and a point charge's Sommerfeld factor at HSE06's harmonic mean mass. That analysis is by our own code. There is no spin–orbit coupling, dispersion term, vibrational entropy or narrowing of the gap by vibrations.", "lab_check": {"result": "This kind missed most of the marks that were set before it was compared with measurements. Only its levels passed. The figures are HSE06's, mostly for Si, Ge and GaN, and no gate oxide or silicon nitride was checked.", "levels": "Passed in HSE06 and DD-r²SCAN, and missed in the other two. 55 of 57 were found, and missed by 0.13 eV on average (10% of the gap), and by up to 0.67. DD-r²SCAN's missed by 0.13, HISS's by 0.18 and r²SCAN's by 0.28. Differences within a host missed by 0.14 eV, which is 90% of their mean size, though those over 0.2 eV had the right sign in 93% of pairs. The only three in oxides (Ga₂O₃ and ZnO) were all about 0.4 eV too shallow (34 to 71% of their depth). HSE06's gaps of GaN and AlN are 8% too narrow, and the other hybrids' 5 to 16% too wide. Oxides' gaps may be further off.", "relaxation_energies": "Missed. 20 were too large by 0.17 eV on average (53% of the measured mean), as an offset and not a factor, and the other hybrids' were larger still. In GaN about 0.07 eV of that comes from how the measured ones are defined. Changes within a host were good to 28%, and those over 0.1 eV had the right sign in 96% of pairs. Ten phonon energies were 37% too low, largely as they leave out the ions beyond the cell.", "light": "Missed. All 16 energies were too low, by 0.45 eV on average (17%; DD-r²SCAN's missed by 12% and HISS's by 11%) and by up to 1.3 in ZnO, though changes over 0.2 eV within a host all had the right sign. Ten widths in GaN were within 11% on average, but their order was unreliable.", "cross_sections": "Missed badly. 30 of 44 got a value. The 16 that release under three times their relaxation energy were off by a median factor of 10, and by up to 10⁵. The other 14 were off by a median factor of about 6,000, and by up to 10¹⁰ or more, nearly all too low, as were all 7 at attractive centres.", "barriers": "Missed. The cross-sections' own had a value for only 11, which missed by 0.02 eV on average, or as much as their size. Of the 16 classical barriers on the curves, 8 were under 0.1 eV, and the rest were 0.12 to 2.3 eV. So a high barrier or a small cross-section here doesn't show that the real capture is slow."}, "known_error": "A random sample, of 69 levels of 25 defects, was repeated in HSE06 in a cell about twice as large, at one k-point. In gaps over 2 eV the levels moved by 0.3% of the gap on average, the relaxation energies by 1.5% of their mean and the barriers by 5% of theirs. In narrower gaps those were 1.3%, 7% and 27%, the last mostly in a few cases. Cross-sections typically moved under twofold, but at worst by over 10⁵ (in Ge). By the later, fuller set of those repeats, about one in nine distances between the minima, and one in seven Huang–Rhys factors, moved by 10% or more. Searching 26 crossings in all coordinates changed their barriers by about 20% of their mean, and lowered 5 by over 0.1 eV. In a small cell, VASP's HSE06 repeated 172 sums of the two relaxation energies to 0.3% of their mean in the wider gaps, and to 0.5% in the narrower. In one more it ended in another electronic state, and was 55% higher. A barrier that rests on an extended curve is rough. Searching 61 defects again, with three times the random moves, found a lower state at 7 of their 183 stable charges (4%).", "definitions": "Q is the mass-weighted distance along the straight line from the higher charge's minimum (x = 0) to the lower's (x = 1). A charge's relaxation energy is its energy at the other's structure above its own minimum. Its phonon energy is from the cell's curvature along Q about that minimum, and its Huang–Rhys factor counts the phonons in its relaxation. A barrier on the curves is the least classical energy at which the two states meet, with the carrier at its band's edge. Tunnelling or a crossing off the line can make a real activation energy far lower, and a repulsive centre's field adds to it. Marcus's is (released − λ)²/4λ, for the mean relaxation energy λ, where the two are within twofold. A capture is inverted if it releases more than the final charge's relaxation energy. Light's energies are vertical ones, between the level and that band's edge. They're given where they lie in the gap and both charges keep the carrier on the defect, and don't show that it glows. A width is at half height, for a Gaussian. It takes one vibration along the line for all those in the cell, and so is narrower than they would give wherever soft and stiff ones both take part. A cross-section is for direct capture by many phonons alone, into one final structure, and is the coefficient over √(3kT/m), with the density-of-states mass. It leaves out capture through excited or hydrogen-like states, other vibrations, Auger capture and light, so a real one can be far larger. The carrier is taken to be in its band, though many oxides trap holes by themselves. A host's atom between the sites, with an empty site beside it, has sometimes just swung aside by about 1 Å, with its bonds whole. A small v is a vacancy.", "band_gap_eV": {"HSE06": 3.14, "DD-r²SCAN": 3.5, "HISS": 3.68, "r²SCAN": 2.61}, "level_above_valence_band_eV": {"HSE06": 0.48, "DD-r²SCAN": 0.65, "HISS": 0.71, "r²SCAN": 0.24}, "distance_between_the_minima_u½Å": {"HSE06": 1.09, "DD-r²SCAN": 1.09, "HISS": 1.09, "r²SCAN": 0.92}, "longest_move_of_an_atom_Å": {"HSE06": 0.13, "DD-r²SCAN": 0.13, "HISS": 0.13, "r²SCAN": 0.1}, "part_of_each_relaxation_energy_from_ions_beyond_the_cell_eV": 0.09, "states": [{"charge": 0, "net_spin_μB": 1, "structure_in_HSE06": "One Ge lies on a 4-fold site of Si, with 4 C at 1.93 to 1.97 Å. One Sc lies on a 4-fold site of Si, with 5 C at 2.09 to 2.92 Å. Those two atoms are 3.25 Å apart.", "relaxation_energy_eV": {"HSE06": 0.33, "DD-r²SCAN": 0.37, "HISS": 0.48, "r²SCAN": 0.16}, "phonon_energy_meV": {"HSE06": 46, "DD-r²SCAN": 48, "HISS": 54, "r²SCAN": 33}, "Huang_Rhys_factor": {"HSE06": 6.0, "DD-r²SCAN": 6.5, "HISS": 8.0, "r²SCAN": 2.8}}, {"charge": -1, "net_spin_μB": 0, "structure_in_HSE06": "One Ge lies on a 4-fold site of Si, with 4 C at 1.92 to 1.97 Å. One Sc lies on a 4-fold site of Si, with 4 C at 2.11 to 2.13 Å. Those two atoms are 3.18 Å apart.", "relaxation_energy_eV": {"HSE06": 0.44, "DD-r²SCAN": 0.46, "HISS": 0.52, "r²SCAN": 0.3}, "phonon_energy_meV": {"HSE06": 50, "DD-r²SCAN": 52, "HISS": 56, "r²SCAN": 46}, "Huang_Rhys_factor": {"HSE06": 7.7, "DD-r²SCAN": 8.0, "HISS": 8.5, "r²SCAN": 5.3}}], "electron_capture": {"reaction": "Ge_Si–Sc_Si(0) + e⁻ → Ge_Si–Sc_Si(-1)", "centre": "neutral", "energy_released_eV": {"HSE06": 2.66, "DD-r²SCAN": 2.85, "HISS": 2.97, "r²SCAN": 2.37}, "barrier_rests_on_an_extended_curve_in": "r²SCAN", "barrier_on_the_curves_eV": {"HSE06": "over 2.5", "DD-r²SCAN": "over 2.5", "HISS": "over 2.5", "r²SCAN": "over 2.5"}, "Marcus's_barrier_eV": {"HSE06": "over 2.5", "DD-r²SCAN": "over 2.5", "HISS": "over 2.5", "r²SCAN": "over 2.5"}, "emitted_light_eV": {"HSE06": 2.22, "DD-r²SCAN": 2.39, "HISS": 2.44, "r²SCAN": 2.07}, "its_width_at_0_K_eV": {"HSE06": 0.4, "DD-r²SCAN": 0.41, "HISS": 0.44, "r²SCAN": 0.36}, "absorbed_light_that_frees_the_carrier_eV": {"HSE06": 2.99, "DD-r²SCAN": 3.22, "HISS": 3.44, "r²SCAN": 2.53}, "doubts_on_the_cross_section": "In HSE06 the capture releases over three times its relaxation energy, where one vibration gives far too little, and other routes usually take over.", "direct_multiphonon_cross_section_at_300_K_cm²": {"HSE06": "under 1e-24", "DD-r²SCAN": "under 1e-24", "HISS": "under 1e-24", "r²SCAN": "under 1e-24"}, "in_HSE06": {"coupling_eV_per_u½Å": 0.026, "coupling_taken_at": "Ge_Si–Sc_Si(-1)", "Sommerfeld_factor_at_300_K": 1.0}}, "hole_capture": {"reaction": "Ge_Si–Sc_Si(-1) + h⁺ → Ge_Si–Sc_Si(0)", "centre": "attractive", "energy_released_eV": {"HSE06": 0.48, "DD-r²SCAN": 0.65, "HISS": 0.71, "r²SCAN": 0.24}, "barrier_rests_on_an_extended_curve_in": "HSE06, DD-r²SCAN, HISS and r²SCAN", "barrier_on_the_curves_eV": {"HSE06": 0.03, "HISS": 0.04, "r²SCAN": 0.02}, "Marcus's_barrier_eV": {"HSE06": 0.01, "DD-r²SCAN": 0.03, "HISS": 0.02, "r²SCAN": 0.0}, "emitted_light_eV": {"HSE06": 0.15, "DD-r²SCAN": 0.28, "HISS": 0.24, "r²SCAN": 0.08}, "absorbed_light_that_frees_the_carrier_eV": {"HSE06": 0.92, "DD-r²SCAN": 1.11, "HISS": 1.24, "r²SCAN": 0.53}, "doubts_on_the_cross_section": "A value over 2.6e-14 cm² passes what s-wave scattering allows at 300 K, so it only shows that the capture is very fast.", "direct_multiphonon_cross_section_at_300_K_cm²": {"HSE06": 2.7e-13, "DD-r²SCAN": 1e-13, "HISS": 1.9e-13, "r²SCAN": 3e-13}, "its_range_among_the_hybrids_in_decades": 0.4, "in_HSE06": {"coupling_eV_per_u½Å": 0.075, "coupling_taken_at": "Ge_Si–Sc_Si(0)", "Sommerfeld_factor_at_300_K": 13.0, "coefficient_at_300_K_cm³_per_s": 2.5e-06, "cross_section_cm²": {"150 K": 5.1e-13, "450 K": 2e-13}, "its_activation_energy_near_300_K_eV": -0.02}}, "agreement_between_methods": {"the_level_lies": {"in the gap's lower half": "HSE06, DD-r²SCAN, HISS and r²SCAN"}, "the_lower_barrier_on_the_curves_is": {"the hole's": "HSE06, DD-r²SCAN, HISS and r²SCAN"}, "the_electron's_capture_is": {"inverted": "HSE06, DD-r²SCAN, HISS and r²SCAN"}, "the_hole's_capture_is": {"inverted": "HSE06, DD-r²SCAN, HISS and r²SCAN"}, "range_of_λ_among_the_hybrids_as_percent_of_its_mean": 26}, "atoms_in_HSE06": {"orbital_that_takes_the_carrier": "By Löwdin's projections at x = 0.5 and one k-point, which can make like atoms differ, it has 44% on C7 (mostly p), 11% on Sc1 (mostly d), 6% on C10 (mostly p) and 6% on C11 (mostly p), and 9% on the half of the atoms that is furthest from the defect.", "bonds_and_near_distances_that_change_most_Å_from_0_to_-1": ["C8–Sc1 2.922 → 2.998", "C7–Sc1 2.160 → 2.105", "Si1–C7 1.882 → 1.830", "Si3–C7 1.865 → 1.825", "Si2–C7 1.865 → 1.825", "Si3–C9 1.873 → 1.900"], "columns": "atom | place at x = 0, in Å from the defect's middle | move to x = 1, in Å | moments at x = 0 and 1, in μB | Bader charges likewise", "nearest_atoms": ["Ge1 | 0.80 0.46 1.34 | 0.00 0.00 0.01 | 0.00 0.00 | 1.59 1.58", "Sc1 | -0.80 -0.46 -1.34 | 0.06 0.03 0.06 | 0.12 0.00 | 1.79 1.80", "C1 | -0.81 -0.47 0.80 | 0.01 0.00 0.05 | 0.00 0.00 | -2.42 -2.44", "C2 | 2.40 -0.45 0.69 | 0.00 0.00 0.00 | 0.00 0.00 | -2.56 -2.56", "C3 | 0.81 2.31 0.69 | 0.00 0.00 0.00 | 0.00 0.00 | -2.56 -2.56", "C4 | 0.81 0.47 3.31 | 0.00 0.00 0.01 | 0.00 0.00 | -2.57 -2.57", "C5 | 0.99 -1.41 -1.87 | 0.02 -0.02 -0.02 | 0.02 0.00 | -2.74 -2.78", "C6 | -0.72 1.56 -1.87 | -0.01 0.02 -0.02 | 0.02 0.00 | -2.74 -2.78", "C7 | -2.60 -1.50 -1.91 | 0.11 0.07 0.03 | 0.44 0.00 | -2.36 -2.78", "C8 | -0.74 -0.42 -4.26 | 0.00 0.00 -0.02 | 0.02 0.00 | -2.82 -2.84", "Si1 | -2.33 -1.34 -3.77 | 0.01 0.00 0.07 | 0.04 0.00 | 2.85 2.86", "Si2 | -2.29 -3.17 -1.15 | -0.02 0.06 -0.04 | 0.03 0.00 | 2.86 2.87", "Si3 | -3.90 -0.40 -1.15 | 0.04 -0.04 -0.04 | 0.03 0.00 | 2.86 2.87", "C9 | -3.83 -0.42 0.72 | 0.00 0.00 -0.01 | 0.00 0.00 | -2.87 -2.87", "C10 | -3.84 -4.01 -1.80 | 0.00 -0.01 0.01 | 0.05 0.00 | -2.81 -2.86", "C11 | -5.39 -1.32 -1.81 | -0.01 0.01 0.01 | 0.05 0.00 | -2.81 -2.86"]}, "curves_in_HSE06": {"columns": "x | Q in u½Å | the cell's energy in eV above its own minimum, of Ge_Si–Sc_Si(0) | of Ge_Si–Sc_Si(-1). Brackets mark a point that the curve leaves out, as one charge's electrons are changing their state there or before it, and a dash one that wasn't obtained.", "points": ["-2.86 | -3.11 | 2.588 | 4.707", "-2.09 | -2.27 | 1.395 | 3.128", "-1.38 | -1.50 | 0.604 | 1.902", "-0.70 | -0.76 | 0.152 | 0.988", "0.00 | 0.00 | 0.000 | 0.349", "0.25 | 0.27 | 0.019 | 0.197", "0.50 | 0.54 | 0.071 | 0.088", "0.75 | 0.82 | 0.152 | 0.022", "1.00 | 1.09 | 0.245 | 0.000", "1.63 | 1.77 | (0.406) | 0.141", "2.30 | 2.50 | – | 0.600", "2.98 | 3.24 | – | 1.399", "3.70 | 4.03 | – | 2.597"]}, "host_crystal": {"primitive_cell_Å": ["3.0779 0.0000 0.0000", "-1.5390 2.6655 0.0000", "0.0000 0.0000 10.0772"], "supercell_matrix": [[0, 4, 0], [2, -1, -1], [-5, -2, 0]], "nearest_image_Å": 12.3, "means_over_directions_in_r²SCAN": {"optical_permittivity": 6.64, "static_permittivity": 10.0, "mean_longitudinal_optical_phonon_meV": 121}, "masses_of_one_band_and_valley_in_HSE06": {"electron": {"density_of_states": 0.35, "harmonic_mean": 0.34}, "hole": {"density_of_states": 1.6, "harmonic_mean": 0.68}}}, "notes_on_the_results": {"notes_with_values_in_HSE06_unless_they_name_another_method": ["In the search for starts this pair at 0 and -1 lay above its separated parts at every Fermi level, so there it isn't bound, and would last only while they can't move."]}, "run_times": ["HSE06 relaxation and search for lower electronic states in our DFT code, 3 runs (160 atoms): 21 to 29 s each on one H100.", "HSE06 in our DFT code: both charges' relaxations, the points of both curves, and the searches for lower electronic states (160 atoms): 176 s on one H100.", "HSE06 relaxation of the perfect supercell, and band edges in the primitive cell, in our DFT code (160 atoms): 12 s on one H200.", "HSE06 electron–phonon couplings with the band edges in our DFT code (160 atoms): 98 s on one H100.", "DD-r²SCAN in our DFT code: both charges' relaxations, the points of both curves, and the searches for lower electronic states (160 atoms): 226 s on one H100.", "DD-r²SCAN relaxation of the perfect supercell, and band edges in the primitive cell, in our DFT code (160 atoms): 15 s on one H100.", "HISS in our DFT code: both charges' relaxations, the points of both curves, and the searches for lower electronic states (160 atoms): 209 s on one H100.", "HISS relaxation of the perfect supercell, and band edges in the primitive cell, in our DFT code (160 atoms): 33 s on one H200.", "r²SCAN in our DFT code: both charges' relaxations, the points of both curves, and the searches for lower electronic states (160 atoms): 825 s on 32 vCPUs (Intel Xeon 6975P-C).", "r²SCAN relaxation of the perfect supercell, and band edges in the primitive cell, in our DFT code (160 atoms): 17 s on 32 vCPUs (AMD EPYC)."]}